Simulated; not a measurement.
{"formula": "Ni3(PO4)2", "space_group": "P2_1/c", "property": "shifts of the vibrations at Γ with pressure", "method": {"name": "harmonic modes at Γ, from force constants by displacements in r²SCAN+U, in cells with 2% less and more volume, with the shape and atoms relaxed, in the same magnetic order", "program": "The DFT code, with our own scripts for the modes and their slopes", "known_error": "We haven't tested a magnet's slopes against measurement, but in 14 insulators without moments, half of 62 measured slopes, all under 10 cm⁻¹ per GPa, were met within 0.4."}, "notes": ["A Grüneisen parameter is −d ln ν/d ln V, and a slope is that times the frequency over the bulk modulus, both at zero pressure and 0 K.", "In our tests, two codes' Grüneisen parameters differed by up to 0.15 for lines above 170 cm⁻¹, and mostly by up to 0.4 for those from 90 to 150, and none under 90 was compared. For a line near 90 cm⁻¹ that pressure softens fast, they were −5.9 and −4.4.", "Polar modes are taken at their transverse frequencies.", "The magnetic order lowers the symmetry, and so splits some lines. Their means are given.", "The cell's angles change too, so the axes' changes needn't add up to the volume's.", "The remaining notes are on the crystal's structure and ground state.", "In our tests on oxides of divalent Mn or Ni, the gap in r²SCAN with a U was mostly too narrow, by up to 1.8 eV.", "r²SCAN+U can choose the wrong magnetic order, or give one to a crystal that really has none."], "caution": "The crystal's structure or ground state is in some doubt; see the notes after the results.", "values": {"highest_mode_slope_cm-1_per_GPa": 3.1, "highest_mode_gruneisen_parameter": 0.3, "least_gruneisen_parameter_of_modes_from_50_cm-1": 0.15, "modes": [{"frequency_cm-1": 112, "symmetry": "Au", "allowed_in": "infrared", "gruneisen_parameter": 0.6, "slope_cm-1_per_GPa": 0.6, "kinetic_energy_and_motion": "Ni 50%, O 33%, P 17%"}, {"frequency_cm-1": 117, "symmetry": "Bg", "allowed_in": "Raman", "gruneisen_parameter": 1.2, "slope_cm-1_per_GPa": 1.2, "kinetic_energy_and_motion": "Ni 59%, O 31%"}, {"frequency_cm-1": 120, "symmetry": "Ag", "allowed_in": "Raman", "gruneisen_parameter": 1.0, "slope_cm-1_per_GPa": 1.1, "kinetic_energy_and_motion": "Ni 51%, O 36%"}, {"frequency_cm-1": 137, "symmetry": "Bu", "allowed_in": "infrared", "gruneisen_parameter": 1.2, "slope_cm-1_per_GPa": 1.6, "kinetic_energy_and_motion": "Ni 48%, O 33%, P 19%"}, {"frequency_cm-1": 157, "symmetry": "Ag", "allowed_in": "Raman", "gruneisen_parameter": 2.0, "slope_cm-1_per_GPa": 2.9, "kinetic_energy_and_motion": "Ni 44%, O 43%"}, {"frequency_cm-1": 166, "symmetry": "Au", "allowed_in": "infrared", "gruneisen_parameter": 0.4, "slope_cm-1_per_GPa": 0.6, "kinetic_energy_and_motion": "Ni 69%, O 27%"}, {"frequency_cm-1": 166, "symmetry": "Bu", "allowed_in": "infrared", "gruneisen_parameter": 0.6, "slope_cm-1_per_GPa": 0.9, "kinetic_energy_and_motion": "Ni 79%, O 19%"}, {"frequency_cm-1": 167, "symmetry": "Bg", "allowed_in": "Raman", "gruneisen_parameter": 0.6, "slope_cm-1_per_GPa": 1.0, "kinetic_energy_and_motion": "Ni 61%, O 29%"}, {"frequency_cm-1": 176, "symmetry": "Au", "allowed_in": "infrared", "gruneisen_parameter": 1.07, "slope_cm-1_per_GPa": 1.7, "kinetic_energy_and_motion": "Ni 81%"}, {"frequency_cm-1": 187, "symmetry": "Bg", "allowed_in": "Raman", "gruneisen_parameter": 1.22, "slope_cm-1_per_GPa": 2.1, "kinetic_energy_and_motion": "O 41%, Ni 41%, P 18%"}, {"frequency_cm-1": 188, "symmetry": "Ag", "allowed_in": "Raman", "gruneisen_parameter": 1.55, "slope_cm-1_per_GPa": 2.7, "kinetic_energy_and_motion": "Ni 74%"}, {"frequency_cm-1": 202, "symmetry": "Bu", "allowed_in": "infrared", "gruneisen_parameter": 1.55, "slope_cm-1_per_GPa": 2.9, "kinetic_energy_and_motion": "Ni 92%"}, {"frequency_cm-1": 205, "symmetry": "Au", "allowed_in": "infrared", "gruneisen_parameter": 1.59, "slope_cm-1_per_GPa": 3.0, "kinetic_energy_and_motion": "Ni 86%"}, {"frequency_cm-1": 210, "symmetry": "Au", "allowed_in": "infrared", "gruneisen_parameter": 1.47, "slope_cm-1_per_GPa": 2.9, "kinetic_energy_and_motion": "Ni 67%, O 23%"}, {"frequency_cm-1": 212, "symmetry": "Bg", "allowed_in": "Raman", "gruneisen_parameter": 1.36, "slope_cm-1_per_GPa": 2.6, "kinetic_energy_and_motion": "O 79%, Ni 16%; turns PO₄ groups"}, {"frequency_cm-1": 212, "symmetry": "Ag", "allowed_in": "Raman", "gruneisen_parameter": 1.05, "slope_cm-1_per_GPa": 2.0, "kinetic_energy_and_motion": "O 50%, Ni 49%"}, {"frequency_cm-1": 219, "symmetry": "Au", "allowed_in": "infrared", "gruneisen_parameter": 1.09, "slope_cm-1_per_GPa": 2.2, "kinetic_energy_and_motion": "O 50%, Ni 43%"}, {"frequency_cm-1": 220, "symmetry": "Bu", "allowed_in": "infrared", "gruneisen_parameter": 0.73, "slope_cm-1_per_GPa": 1.5, "kinetic_energy_and_motion": "Ni 68%, O 25%"}, {"frequency_cm-1": 234, "symmetry": "Ag", "allowed_in": "Raman", "gruneisen_parameter": 1.16, "slope_cm-1_per_GPa": 2.5, "kinetic_energy_and_motion": "O 64%, Ni 20%, P 16%"}, {"frequency_cm-1": 246, "symmetry": "Bu", "allowed_in": "infrared", "gruneisen_parameter": 0.94, "slope_cm-1_per_GPa": 2.1, "kinetic_energy_and_motion": "Ni 56%, O 33%"}, {"frequency_cm-1": 248, "symmetry": "Bg", "allowed_in": "Raman", "gruneisen_parameter": 1.24, "slope_cm-1_per_GPa": 2.8, "kinetic_energy_and_motion": "Ni 40%, O 39%, P 21%"}, {"frequency_cm-1": 270, "symmetry": "Bu", "allowed_in": "infrared", "gruneisen_parameter": 0.94, "slope_cm-1_per_GPa": 2.3, "kinetic_energy_and_motion": "O 80%, Ni 18%; turns PO₄ groups"}, {"frequency_cm-1": 270, "symmetry": "Au", "allowed_in": "infrared", "gruneisen_parameter": 1.02, "slope_cm-1_per_GPa": 2.5, "kinetic_energy_and_motion": "O 66%, Ni 22%"}, {"frequency_cm-1": 278, "symmetry": "Bg", "allowed_in": "Raman", "gruneisen_parameter": 0.79, "slope_cm-1_per_GPa": 2.0, "kinetic_energy_and_motion": "O 68%, P 17%, Ni 15%"}, {"frequency_cm-1": 279, "symmetry": "Ag", "allowed_in": "Raman", "gruneisen_parameter": 1.33, "slope_cm-1_per_GPa": 3.4, "kinetic_energy_and_motion": "O 60%, Ni 23%, P 17%"}, {"frequency_cm-1": 293, "symmetry": "Au", "allowed_in": "infrared", "gruneisen_parameter": 1.32, "slope_cm-1_per_GPa": 3.5, "kinetic_energy_and_motion": "O 47%, Ni 38%, P 15%"}, {"frequency_cm-1": 296, "symmetry": "Ag", "allowed_in": "Raman", "gruneisen_parameter": 1.29, "slope_cm-1_per_GPa": 3.5, "kinetic_energy_and_motion": "O 57%, P 28%, Ni 15%; shifts PO₄ groups"}, {"frequency_cm-1": 297, "symmetry": "Bu", "allowed_in": "infrared", "gruneisen_parameter": 1.89, "slope_cm-1_per_GPa": 5.1, "kinetic_energy_and_motion": "Ni 58%, O 34%; stretches Ni–O"}, {"frequency_cm-1": 316, "symmetry": "Ag", "allowed_in": "Raman", "gruneisen_parameter": 1.58, "slope_cm-1_per_GPa": 4.6, "kinetic_energy_and_motion": "O 83%; turns PO₄ groups"}, {"frequency_cm-1": 318, "symmetry": "Bg", "allowed_in": "Raman", "gruneisen_parameter": 1.18, "slope_cm-1_per_GPa": 3.5, "kinetic_energy_and_motion": "Ni 42%, O 33%, P 24%"}, {"frequency_cm-1": 340, "symmetry": "Bg", "allowed_in": "Raman", "gruneisen_parameter": 1.6, "slope_cm-1_per_GPa": 5.0, "kinetic_energy_and_motion": "O 76%; stretches Ni–O"}, {"frequency_cm-1": 345, "symmetry": "Ag", "allowed_in": "Raman", "gruneisen_parameter": 1.38, "slope_cm-1_per_GPa": 4.4, "kinetic_energy_and_motion": "O 88%; turns PO₄ groups"}, {"frequency_cm-1": 345, "symmetry": "Bg", "allowed_in": "Raman", "gruneisen_parameter": 1.54, "slope_cm-1_per_GPa": 4.9, "kinetic_energy_and_motion": "O 93%; turns PO₄ groups"}, {"frequency_cm-1": 346, "symmetry": "Bu", "allowed_in": "infrared", "gruneisen_parameter": 1.23, "slope_cm-1_per_GPa": 3.9, "kinetic_energy_and_motion": "Ni 52%, O 41%; stretches Ni–O"}, {"frequency_cm-1": 348, "symmetry": "Au", "allowed_in": "infrared", "gruneisen_parameter": 1.51, "slope_cm-1_per_GPa": 4.8, "kinetic_energy_and_motion": "O 76%, Ni 21%; turns PO₄ groups"}, {"frequency_cm-1": 353, "symmetry": "Au", "allowed_in": "infrared", "gruneisen_parameter": 1.89, "slope_cm-1_per_GPa": 6.1, "kinetic_energy_and_motion": "O 79%; turns PO₄ groups"}, {"frequency_cm-1": 361, "symmetry": "Bu", "allowed_in": "infrared", "gruneisen_parameter": 1.86, "slope_cm-1_per_GPa": 6.2, "kinetic_energy_and_motion": "O 85%; turns PO₄ groups"}, {"frequency_cm-1": 363, "symmetry": "Au", "allowed_in": "infrared", "gruneisen_parameter": 1.57, "slope_cm-1_per_GPa": 5.2, "kinetic_energy_and_motion": "Ni 47%, O 43%; stretches Ni–O"}, {"frequency_cm-1": 364, "symmetry": "Bu", "allowed_in": "infrared", "gruneisen_parameter": 1.67, "slope_cm-1_per_GPa": 5.6, "kinetic_energy_and_motion": "O 88%; turns PO₄ groups"}, {"frequency_cm-1": 410, "symmetry": "Ag", "allowed_in": "Raman", "gruneisen_parameter": 1.17, "slope_cm-1_per_GPa": 4.4, "kinetic_energy_and_motion": "O 93%; bends PO₄ groups"}, {"frequency_cm-1": 418, "symmetry": "Bg", "allowed_in": "Raman", "gruneisen_parameter": 1.27, "slope_cm-1_per_GPa": 4.9, "kinetic_energy_and_motion": "O 96%; bends PO₄ groups"}, {"frequency_cm-1": 446, "symmetry": "Au", "allowed_in": "infrared", "gruneisen_parameter": 0.87, "slope_cm-1_per_GPa": 3.5, "kinetic_energy_and_motion": "O 91%; bends PO₄ groups"}, {"frequency_cm-1": 451, "symmetry": "Bu", "allowed_in": "infrared", "gruneisen_parameter": 0.94, "slope_cm-1_per_GPa": 3.9, "kinetic_energy_and_motion": "O 89%; bends PO₄ groups"}, {"frequency_cm-1": 488, "symmetry": "Ag", "allowed_in": "Raman", "gruneisen_parameter": 0.74, "slope_cm-1_per_GPa": 3.3, "kinetic_energy_and_motion": "O 97%; bends PO₄ groups"}, {"frequency_cm-1": 501, "symmetry": "Bg", "allowed_in": "Raman", "gruneisen_parameter": 0.65, "slope_cm-1_per_GPa": 3.0, "kinetic_energy_and_motion": "O 97%; bends PO₄ groups"}, {"frequency_cm-1": 510, "symmetry": "Au", "allowed_in": "infrared", "gruneisen_parameter": 0.15, "slope_cm-1_per_GPa": 0.7, "kinetic_energy_and_motion": "O 77%, P 20%; bends PO₄ groups"}, {"frequency_cm-1": 516, "symmetry": "Bu", "allowed_in": "infrared", "gruneisen_parameter": 0.18, "slope_cm-1_per_GPa": 0.8, "kinetic_energy_and_motion": "O 79%, P 20%; bends PO₄ groups"}, {"frequency_cm-1": 526, "symmetry": "Au", "allowed_in": "infrared", "gruneisen_parameter": 0.88, "slope_cm-1_per_GPa": 4.2, "kinetic_energy_and_motion": "O 99%; bends PO₄ groups"}, {"frequency_cm-1": 538, "symmetry": "Bu", "allowed_in": "infrared", "gruneisen_parameter": 0.79, "slope_cm-1_per_GPa": 3.9, "kinetic_energy_and_motion": "O 97%; bends PO₄ groups"}, {"frequency_cm-1": 547, "symmetry": "Ag", "allowed_in": "Raman", "gruneisen_parameter": 0.23, "slope_cm-1_per_GPa": 1.2, "kinetic_energy_and_motion": "O 82%, P 17%; bends PO₄ groups"}, {"frequency_cm-1": 556, "symmetry": "Bg", "allowed_in": "Raman", "gruneisen_parameter": 0.27, "slope_cm-1_per_GPa": 1.4, "kinetic_energy_and_motion": "O 81%, P 18%; bends PO₄ groups"}, {"frequency_cm-1": 573, "symmetry": "Bu", "allowed_in": "infrared", "gruneisen_parameter": 0.32, "slope_cm-1_per_GPa": 1.7, "kinetic_energy_and_motion": "O 73%, P 25%; bends PO₄ groups"}, {"frequency_cm-1": 585, "symmetry": "Au", "allowed_in": "infrared", "gruneisen_parameter": 0.3, "slope_cm-1_per_GPa": 1.6, "kinetic_energy_and_motion": "O 82%, P 16%; bends PO₄ groups"}, {"frequency_cm-1": 603, "symmetry": "Ag", "allowed_in": "Raman", "gruneisen_parameter": 0.31, "slope_cm-1_per_GPa": 1.7, "kinetic_energy_and_motion": "O 82%, P 17%; bends PO₄ groups"}, {"frequency_cm-1": 615, "symmetry": "Au", "allowed_in": "infrared", "gruneisen_parameter": 0.46, "slope_cm-1_per_GPa": 2.6, "kinetic_energy_and_motion": "O 74%, P 25%; bends PO₄ groups"}, {"frequency_cm-1": 617, "symmetry": "Bg", "allowed_in": "Raman", "gruneisen_parameter": 0.31, "slope_cm-1_per_GPa": 1.8, "kinetic_energy_and_motion": "O 83%; bends PO₄ groups"}, {"frequency_cm-1": 633, "symmetry": "Bu", "allowed_in": "infrared", "gruneisen_parameter": 0.48, "slope_cm-1_per_GPa": 2.8, "kinetic_energy_and_motion": "O 74%, P 24%; bends PO₄ groups"}, {"frequency_cm-1": 635, "symmetry": "Ag", "allowed_in": "Raman", "gruneisen_parameter": 0.6, "slope_cm-1_per_GPa": 3.5, "kinetic_energy_and_motion": "O 78%, P 22%; bends PO₄ groups"}, {"frequency_cm-1": 649, "symmetry": "Bg", "allowed_in": "Raman", "gruneisen_parameter": 0.6, "slope_cm-1_per_GPa": 3.6, "kinetic_energy_and_motion": "O 79%, P 21%; bends PO₄ groups"}, {"frequency_cm-1": 863, "symmetry": "Bu", "allowed_in": "infrared", "gruneisen_parameter": 0.35, "slope_cm-1_per_GPa": 2.8, "kinetic_energy_and_motion": "O 73%, P 26%; stretches P–O"}, {"frequency_cm-1": 868, "symmetry": "Bg", "allowed_in": "Raman", "gruneisen_parameter": 0.39, "slope_cm-1_per_GPa": 3.1, "kinetic_energy_and_motion": "O 68%, P 32%; stretches P–O antisymmetrically"}, {"frequency_cm-1": 878, "symmetry": "Au", "allowed_in": "infrared", "gruneisen_parameter": 0.35, "slope_cm-1_per_GPa": 2.8, "kinetic_energy_and_motion": "O 76%, P 23%; stretches P–O"}, {"frequency_cm-1": 878, "symmetry": "Ag", "allowed_in": "Raman", "gruneisen_parameter": 0.38, "slope_cm-1_per_GPa": 3.0, "kinetic_energy_and_motion": "O 70%, P 30%; stretches P–O"}, {"frequency_cm-1": 960, "symmetry": "Bg", "allowed_in": "Raman", "gruneisen_parameter": 0.36, "slope_cm-1_per_GPa": 3.2, "kinetic_energy_and_motion": "O 90%; stretches P–O"}, {"frequency_cm-1": 960, "symmetry": "Bu", "allowed_in": "infrared", "gruneisen_parameter": 0.35, "slope_cm-1_per_GPa": 3.1, "kinetic_energy_and_motion": "O 89%; stretches P–O"}, {"frequency_cm-1": 962, "symmetry": "Ag", "allowed_in": "Raman", "gruneisen_parameter": 0.35, "slope_cm-1_per_GPa": 3.1, "kinetic_energy_and_motion": "O 87%; stretches P–O"}, {"frequency_cm-1": 971, "symmetry": "Au", "allowed_in": "infrared", "gruneisen_parameter": 0.35, "slope_cm-1_per_GPa": 3.1, "kinetic_energy_and_motion": "O 84%, P 15%; stretches P–O"}, {"frequency_cm-1": 1045, "symmetry": "Ag", "allowed_in": "Raman", "gruneisen_parameter": 0.38, "slope_cm-1_per_GPa": 3.6, "kinetic_energy_and_motion": "O 59%, P 41%; stretches P–O antisymmetrically"}, {"frequency_cm-1": 1048, "symmetry": "Bu", "allowed_in": "infrared", "gruneisen_parameter": 0.35, "slope_cm-1_per_GPa": 3.4, "kinetic_energy_and_motion": "O 58%, P 42%; stretches P–O antisymmetrically"}, {"frequency_cm-1": 1051, "symmetry": "Bg", "allowed_in": "Raman", "gruneisen_parameter": 0.34, "slope_cm-1_per_GPa": 3.3, "kinetic_energy_and_motion": "O 58%, P 42%; stretches P–O antisymmetrically"}, {"frequency_cm-1": 1071, "symmetry": "Au", "allowed_in": "infrared", "gruneisen_parameter": 0.5, "slope_cm-1_per_GPa": 4.9, "kinetic_energy_and_motion": "O 58%, P 42%; stretches P–O antisymmetrically"}, {"frequency_cm-1": 1079, "symmetry": "Ag", "allowed_in": "Raman", "gruneisen_parameter": 0.41, "slope_cm-1_per_GPa": 4.1, "kinetic_energy_and_motion": "O 58%, P 42%; stretches P–O antisymmetrically"}, {"frequency_cm-1": 1080, "symmetry": "Bu", "allowed_in": "infrared", "gruneisen_parameter": 0.5, "slope_cm-1_per_GPa": 5.0, "kinetic_energy_and_motion": "O 57%, P 42%; stretches P–O antisymmetrically"}, {"frequency_cm-1": 1082, "symmetry": "Bg", "allowed_in": "Raman", "gruneisen_parameter": 0.46, "slope_cm-1_per_GPa": 4.6, "kinetic_energy_and_motion": "O 59%, P 41%; stretches P–O antisymmetrically"}, {"frequency_cm-1": 1132, "symmetry": "Au", "allowed_in": "infrared", "gruneisen_parameter": 0.3, "slope_cm-1_per_GPa": 3.1, "kinetic_energy_and_motion": "O 57%, P 43%; stretches P–O antisymmetrically"}], "bulk_modulus_GPa": 109, "percent_change_of_axes_for_1_percent_of_volume": {"a": 0.41, "b": 0.25, "c": 0.34}}, "structure": {"cell": {"a": 5.833, "b": 4.705, "c": 10.119, "beta": 91.07}, "sites": [["Ni", "2a", 0, 0, 0], ["Ni", "4e", 0.2575, 0.0133, 0.7261], ["P", "4e", 0.249, 0.578, 0.9052], ["O", "4e", 0.0341, 0.7345, 0.838], ["O", "4e", 0.2325, 0.2452, 0.3986], ["O", "4e", 0.2437, 0.6922, 0.0478], ["O", "4e", 0.4489, 0.7003, 0.8269]], "relaxed_in": "r²SCAN+U (U = 2.4 eV on Ni)", "starting_structure": "a measured one from the Crystallography Open Database"}, "ground_state": {"method": "r²SCAN+U", "program": "dft", "energy_above_hull_meV_per_atom": 0, "magnetic_order": "ferrimagnetic", "kind_of_order_is_decided_in_this_method": false}, "notes_on_the_results": {"notes": ["A separate calculation of its harmonic spectrum, by frozen waves, found no imaginary mode at its own wavevectors.", "The remaining notes are on the crystal's structure and ground state.", "The magnetic order is undecided, since the lowest states are too close to rank with confidence.", "The gap depends on the order: in r²SCAN+U and on the same k-points, another state, with opposed spins and no net moment, has a gap that is 0.06 eV wider."]}, "run_times": {"this_property": ["r²SCAN+U relaxation in a fixed cell, 7 runs (26 atoms, 144 k-points, spin-polarised): from 56 s (3 steps) to 2.3 min (5 steps) on 16 vCPUs (AMD EPYC), summing to 12 min.", "r²SCAN+U finite-difference Γ-point phonons with their ground state, 3 runs (26 atoms, 36 k-points, spin-polarised): 13 to 16 min each on 16 vCPUs (AMD EPYC), summing to 44 min.", "Together these used 15 vCPU-hours."]}}